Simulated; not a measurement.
{"molecule": "GeMe3(iPr)", "what": "How isopropyltrimethylgermane ionises, takes up an electron and breaks into ions, in the gas", "formula": "C6H16Ge", "ligands": {"Me": "methyl", "iPr": "isopropyl"}, "about": "Each species is calculated as one molecule in vacuum, in its lowest form found. Molecules are chosen to fill series, and some have never been made.", "series": ["The ions of MMe3(iPr), in the gas", "The ions of Ge(iPr)X3, in the gas", "The ions of GeMe3X, in the gas", "Ions by the loss of Me from MMe3(iPr), in the gas", "Ions by the loss of X from Ge(iPr)X3, in the gas", "Ions by the loss of Me from GeMe3X, in the gas", "Ions by the loss of iPr from MMe3(iPr), in the gas", "Ions by the loss of iPr from Ge(iPr)X3, in the gas", "Ions by the loss of X from GeMe3X, in the gas"], "method": {"program": "PySCF 2.15.1, with density fitting. Our own code converges most of its orbitals, by direct minimisation, moves the atoms, and does some of its sums in a faster order.", "structures": "Relaxed in ωB97X-D3(BJ) and def2-TZVP (def2-SVP on C and H past 12 atoms), with core potentials beyond Kr, and with diffuse s and p functions for an anion. Differences of its forces gave the harmonic vibrations. Hirshfeld's charges and spins rest on spherical, spin-restricted Hartree–Fock atoms in their ground configurations, with fractional fillings.", "search": "A neutral's shapes, conformers and spins were searched with the learned potential OrbMol-v2, and then with DFT. Each ion was relaxed in its likely spins, first in def2-SVP, from the neutral's structure, from forms that the potential proposed and, with up to 8 atoms, from stretched and bent ones. It's the lowest form that any start reached, even if its bonds changed. Other isomers weren't searched for, and may lie lower.", "energies": "Differences of single points on those structures, with all electrons and scalar relativity (X2C), in x2c-TZVPPall with diffuse s, p and d functions (on H, x2c-TZVPall with a diffuse s). Each electronic state is the lowest found in ωB97X-D3(BJ), and the other methods start from it. Open shells are unrestricted, and so is a singlet where that was found to lower it. The main method is ωB97M-V, whose VV10 term is added after convergence, and B2GP-PLYP is a double hybrid. Each species has the spin that is lowest in ωB97M-V, unless all three other functionals put another lower. PBE0, and r²SCAN more so, tend to spread a hole or an extra electron too widely, which makes such ions too stable. An anion counts only if it holds its electron, in ωB97M-V and at its own structure, since the energy of one that doesn't depends on the basis.", "CCSD(T)": "On BHandHLYP's determinant of the same state, in x2c-QZVPPall with diffuse s to f functions (on H, x2c-TZVPPall with diffuse s and p). The empty orbitals are cut to the natural ones with fillings over about 10⁻⁴, and MP2 adds the rest. The valence is correlated, with the outer core of groups 1 to 12 and the filled d shell of groups 13 and 14. It isn't extrapolated to a complete basis.", "shared_terms": "Every method's value includes the same spin–orbit shift, from two-component X2C with Boettger's screening, in a split-valence basis, with 30% exact and 70% non-collinear Slater exchange, whose spin part is scaled where a transition metal's spin would otherwise change. In tests that scaling itself lowered a state by up to 0.14 eV (2% of an ionisation energy), and which states had it isn't recorded. The shift can also miss much of a degenerate level's lowering, which matters most in small radicals of heavy metals. Adiabatic values and thresholds are for 0 K, with the same unscaled zero-point energies. Vertical ones have none. An affinity is positive where the anion lies below the neutral.", "neutrals_whose_search_was_refined_in_PBE0-D3(BJ)_in_dft": ["GeMe3(iPr)", "CH3", "GeMe3", "iPr"]}, "checks_against_measurements": ["On 58 measured vertical ionisation energies of main-group molecules (all closed-shell, and mostly halides, hydrides and organics), ωB97M-V is off by a mean of 0.14 eV (1.3%), which passes the limit of 3% that was set beforehand, as do its trends. It had no case like this one, so this counts as unchecked.", "On 34 measured adiabatic ionisation energies of main-group molecules (mostly small hydrides, halides and alkyls, and none of Ga, In, Sn or Zn), ωB97M-V is off by a mean of 0.16 eV (1.6%), which passes the limit of 3% that was set beforehand, as do its trends. It had no case like this one, so this counts as unchecked.", "On 16 measured thresholds of dissociative ionisation (of halomethanes, three hydrides and three carbonyls), ωB97M-V is off by a mean of 0.25 eV (2.1%), which passes the limit of 3% that was set beforehand, as do its trends. It had no case like this one, so this counts as unchecked.", "Vertical affinities and the other thresholds have no check of their own."], "check_of_the_search": "120 of these molecules, of up to 25 atoms, were drawn at random and calculated again from other starts, with twice the search. Of 63 main-group ones, 59 kept their ionisation energies and adiabatic affinity within 0.05 eV (about 0.5% of an ionisation energy), and in 1 a value changed by over 0.2 eV or only one search found the ion. Of 57 with a transition metal, 54 kept their ionisation energies and adiabatic affinity within 0.05 eV (about 0.5% of an ionisation energy), and in none a value changed by over 0.2 eV or only one search found the ion.", "check_in_a_second_code": "Psi4 1.11 repeated ωB97M-V's single points for 56 small molecules drawn at random, from its own first guess and with no search for the electronic state. Of 99 adiabatic ionisation energies and affinities, 88 agree within 0.02 eV (about 0.2% of an ionisation energy, or 1% of an affinity), and 9 differ by over 0.1 eV. In 8 of those Psi4's total energies are the higher, as they would be if it stopped in a higher state. The median difference is 0.3 meV. ", "ionisation": {"vertical_ionisation_energy": {"eV": {"ωB97M-V": 9.24, "PBE0-D3(BJ)": 9.02, "r²SCAN-D4": 8.87, "B2GP-PLYP-D3(BJ)": 9.22, "CCSD(T)": 9.37}, "agreement": "They agree on its sign, and span 0.50 eV (5% of ωB97M-V's).", "of_which_eV": {"spin–orbit": 0.0}}, "adiabatic_ionisation_energy": {"eV": {"ωB97M-V": 8.18, "PBE0-D3(BJ)": 8.02, "r²SCAN-D4": 7.91, "B2GP-PLYP-D3(BJ)": 8.19, "CCSD(T)": 8.36}, "agreement": "They agree on its sign, and span 0.45 eV (6% of ωB97M-V's).", "of_which_eV": {"zero-point": -0.05, "spin–orbit": 0.0}}, "the_ion's_relaxation_from_the_neutral's_structure_in_ωB97M-V_eV": -1.01, "the_orbital_that_is_emptied_in_ωB97M-V": {"percent_on": {"C 2p": 61, "Ge 4p": 18, "H 1s": 18}, "rms_radius_Å": 2.0, "without_that_electron_it_is_a": "doublet"}}, "attachment": {"notes": ["At the neutral's structure, GeMe3(iPr)⁻ isn't bound in these calculations, so no vertical affinity is given.", "No form of GeMe3(iPr)⁻ was found that holds its electron and lies less than 1 eV above GeMe3(iPr), in ωB97X-D3(BJ) and without zero-point energy."]}, "breaking": {"a_threshold_is": "The least energy that an electron has to bring, for two parts at rest in their lowest forms. An ion can appear later than that, since no barrier or rate of breaking is calculated, and attachment happens only at the molecule's resonances, which aren't calculated either. A negative threshold means that the step gives out energy. To break a bond into neutrals or an ion pair, an electron usually has to excite the molecule first, which can take several eV more than the energy given. Only the breaks that are listed were calculated, and another, such as one within a ligand or the loss of H2 or HX, may need less.", "breaks": [{"parts": [{"species": "GeMe2(iPr)", "name": "isopropyldimethylgermanium", "spins": {"GeMe2(iPr)": "doublet", "GeMe2(iPr)⁺": "singlet", "GeMe2(iPr)⁻": "singlet"}, "in_ωB97M-V_eV": {"adiabatic ionisation energy": 6.13, "adiabatic electron affinity": 1.33}}, {"species": "CH3", "name": "methyl radical", "spins": {"CH3": "doublet", "CH3⁺": "singlet", "CH3⁻": "singlet"}, "in_ωB97M-V_eV": {"adiabatic ionisation energy": 9.74, "adiabatic electron affinity": 0.05}}], "thresholds": [{"bond dissociation energy at 0 K": "GeMe3(iPr) → GeMe2(iPr) + CH3", "eV": {"ωB97M-V": 3.44, "PBE0-D3(BJ)": 3.34, "r²SCAN-D4": 3.16, "B2GP-PLYP-D3(BJ)": 3.39, "CCSD(T)": 3.47}, "agreement": "They agree on its sign, and span 0.31 eV (9% of ωB97M-V's).", "of_which_eV": {"zero-point": -0.2, "spin–orbit": 0.0}}, {"dissociative ionisation": "e⁻ + GeMe3(iPr) → GeMe2(iPr)⁺ + CH3 + 2 e⁻", "eV": {"ωB97M-V": 9.58, "PBE0-D3(BJ)": 9.49, "r²SCAN-D4": 9.41, "B2GP-PLYP-D3(BJ)": 9.54, "CCSD(T)": 9.7}, "agreement": "They agree on its sign, and span 0.29 eV (3% of ωB97M-V's).", "of_which_eV": {"zero-point": -0.2, "spin–orbit": 0.0}, "dissociation_energy_of_GeMe3(iPr)⁺_into_these_in_ωB97M-V_eV": 1.4}, {"dissociative ionisation": "e⁻ + GeMe3(iPr) → GeMe2(iPr) + CH3⁺ + 2 e⁻", "eV": {"ωB97M-V": 13.18, "PBE0-D3(BJ)": 13.33, "r²SCAN-D4": 13.31, "B2GP-PLYP-D3(BJ)": 13.17, "CCSD(T)": 13.28}, "agreement": "They agree on its sign, and span 0.16 eV (1% of ωB97M-V's).", "of_which_eV": {"zero-point": -0.16, "spin–orbit": 0.0}, "dissociation_energy_of_GeMe3(iPr)⁺_into_these_in_ωB97M-V_eV": 5.0}, {"dissociative attachment": "e⁻ + GeMe3(iPr) → GeMe2(iPr)⁻ + CH3", "eV": {"ωB97M-V": 2.12, "PBE0-D3(BJ)": 2.14, "r²SCAN-D4": 1.92, "B2GP-PLYP-D3(BJ)": 2.13, "CCSD(T)": 2.11}, "agreement": "They agree on its sign, and span 0.22 eV (10% of ωB97M-V's).", "of_which_eV": {"zero-point": -0.29, "spin–orbit": 0.0}}, {"dissociative attachment": "e⁻ + GeMe3(iPr) → GeMe2(iPr) + CH3⁻", "eV": {"ωB97M-V": 3.39, "PBE0-D3(BJ)": 3.41, "r²SCAN-D4": 3.29, "B2GP-PLYP-D3(BJ)": 3.44, "CCSD(T)": 3.42}, "agreement": "They agree on its sign, and span 0.15 eV (4% of ωB97M-V's).", "of_which_eV": {"zero-point": -0.23, "spin–orbit": 0.0}}, {"ion pair": "e⁻ + GeMe3(iPr) → GeMe2(iPr)⁺ + CH3⁻ + e⁻", "eV": {"ωB97M-V": 9.52, "PBE0-D3(BJ)": 9.56, "r²SCAN-D4": 9.54, "B2GP-PLYP-D3(BJ)": 9.59, "CCSD(T)": 9.65}, "agreement": "They agree on its sign, and span 0.13 eV (1% of ωB97M-V's).", "of_which_eV": {"zero-point": -0.23, "spin–orbit": 0.0}}]}, {"parts": [{"species": "GeMe3", "name": "trimethylgermanium", "spins": {"GeMe3": "doublet", "GeMe3⁺": "singlet", "GeMe3⁻": "singlet"}, "in_ωB97M-V_eV": {"adiabatic ionisation energy": 6.23, "adiabatic electron affinity": 1.22}}, {"species": "iPr", "name": "isopropyl radical", "spins": {"iPr": "doublet", "iPr⁺": "singlet", "iPr⁻": "singlet"}, "in_ωB97M-V_eV": {"adiabatic ionisation energy": 7.24, "adiabatic electron affinity": -0.29}}], "thresholds": [{"bond dissociation energy at 0 K": "GeMe3(iPr) → GeMe3 + iPr", "eV": {"ωB97M-V": 3.14, "PBE0-D3(BJ)": 2.99, "r²SCAN-D4": 2.82, "B2GP-PLYP-D3(BJ)": 3.14, "CCSD(T)": 3.25}, "agreement": "They agree on its sign, and span 0.43 eV (14% of ωB97M-V's).", "of_which_eV": {"zero-point": -0.18, "spin–orbit": 0.0}}, {"dissociative ionisation": "e⁻ + GeMe3(iPr) → GeMe3⁺ + iPr + 2 e⁻", "eV": {"ωB97M-V": 9.37, "PBE0-D3(BJ)": 9.26, "r²SCAN-D4": 9.18, "B2GP-PLYP-D3(BJ)": 9.4, "CCSD(T)": 9.58}, "agreement": "They agree on its sign, and span 0.40 eV (4% of ωB97M-V's).", "of_which_eV": {"zero-point": -0.18, "spin–orbit": 0.0}, "dissociation_energy_of_GeMe3(iPr)⁺_into_these_in_ωB97M-V_eV": 1.2}, {"dissociative ionisation": "e⁻ + GeMe3(iPr) → GeMe3 + iPr⁺ + 2 e⁻", "eV": {"ωB97M-V": 10.38, "PBE0-D3(BJ)": 10.37, "r²SCAN-D4": 10.24, "B2GP-PLYP-D3(BJ)": 10.48, "CCSD(T)": 10.66}, "agreement": "They agree on its sign, and span 0.42 eV (4% of ωB97M-V's).", "of_which_eV": {"zero-point": -0.17, "spin–orbit": 0.0}, "dissociation_energy_of_GeMe3(iPr)⁺_into_these_in_ωB97M-V_eV": 2.2}, {"dissociative attachment": "e⁻ + GeMe3(iPr) → GeMe3⁻ + iPr", "eV": {"ωB97M-V": 1.92, "PBE0-D3(BJ)": 1.89, "r²SCAN-D4": 1.69, "B2GP-PLYP-D3(BJ)": 1.98, "CCSD(T)": 1.99}, "agreement": "They agree on its sign, and span 0.30 eV (16% of ωB97M-V's).", "of_which_eV": {"zero-point": -0.25, "spin–orbit": 0.0}}, {"dissociative attachment": "e⁻ + GeMe3(iPr) → GeMe3 + iPr⁻", "eV": {"ωB97M-V": 3.43, "PBE0-D3(BJ)": 3.4, "r²SCAN-D4": 3.24, "B2GP-PLYP-D3(BJ)": 3.49, "CCSD(T)": 3.48}, "agreement": "They agree on its sign, and span 0.25 eV (7% of ωB97M-V's).", "of_which_eV": {"zero-point": -0.23, "spin–orbit": 0.0}}, {"ion pair": "e⁻ + GeMe3(iPr) → GeMe3⁻ + iPr⁺ + e⁻", "eV": {"ωB97M-V": 9.16, "PBE0-D3(BJ)": 9.27, "r²SCAN-D4": 9.11, "B2GP-PLYP-D3(BJ)": 9.32, "CCSD(T)": 9.4}, "agreement": "They agree on its sign, and span 0.29 eV (3% of ωB97M-V's).", "of_which_eV": {"zero-point": -0.24, "spin–orbit": 0.0}}]}], "notes": ["In ωB97M-V the lowest dissociative ionisation here is e⁻ + GeMe3(iPr) → GeMe3⁺ + iPr + 2 e⁻, at 9.37 eV. It's the lowest in the other methods too.", "In ωB97M-V the lowest dissociative attachment here is e⁻ + GeMe3(iPr) → GeMe3⁻ + iPr, at 1.92 eV. It's the lowest in the other methods too."]}, "structures": [{"species": "GeMe3(iPr)", "spin": "singlet", "in_ωB97X-D3(BJ)": {"parts": [{"part": "Ge", "count": 1, "Hirshfeld_charge_e": 0.39}, {"part": "Me", "count": 3, "distances_Å": {"Ge–C": 1.955}, "Hirshfeld_charge_e": -0.1}, {"part": "iPr", "count": 1, "distances_Å": {"Ge–C": 1.966}, "Hirshfeld_charge_e": -0.09}], "angles_degrees": {"C–Ge–C": [109, 110]}, "zero_point_energy_eV": 5.562, "atoms_Å": "Ge 0.000 0.000 0.000; C -1.468 1.287 -0.095; H -2.225 1.074 0.675; H -1.960 1.254 -1.079; H -1.095 2.310 0.065; C 0.915 0.193 1.717; H 0.239 -0.054 2.550; H 1.264 1.228 1.854; H 1.790 -0.472 1.776; C 1.264 0.353 -1.450; H 2.111 -0.349 -1.414; H 0.776 0.256 -2.431; H 1.665 1.375 -1.367; C 0.410 -2.864 -0.047; C -0.710 -1.826 -0.170; C -1.493 -1.993 -1.475; H 0.014 -3.893 -0.112; H 0.950 -2.776 0.909; H 1.150 -2.749 -0.858; H -1.407 -1.960 0.677; H -1.917 -3.009 -1.564; H -2.327 -1.277 -1.549; H -0.842 -1.835 -2.352"}}, {"species": "GeMe3(iPr)⁺", "spin": "doublet", "⟨S²⟩_in_ωB97M-V": 0.75, "starts_relaxed": {"by the learned potential": 24, "by DFT": 2}, "in_ωB97X-D3(BJ)": {"parts": [{"part": "Ge", "count": 1, "Hirshfeld_charge_e": 0.52, "Hirshfeld_spin": 0.19}, {"part": "Me", "count": 3, "distances_Å": {"Ge–C": 1.924}, "Hirshfeld_charge_e": 0.03, "Hirshfeld_spin": 0.04}, {"part": "iPr", "count": 1, "distances_Å": {"Ge–C": 2.319}, "Hirshfeld_charge_e": 0.4, "Hirshfeld_spin": 0.71}], "angles_degrees": {"C–Ge–C": [100, 101, 116, 117]}, "zero_point_energy_eV": 5.511, "atoms_Å": "Ge 0.000 0.000 0.000; C -1.683 -0.929 0.089; H -1.450 -1.999 0.221; H -2.259 -0.819 -0.840; H -2.284 -0.600 0.947; C 0.967 0.232 1.648; H 0.294 0.397 2.500; H 1.692 1.056 1.578; H 1.531 -0.698 1.828; C 1.078 -0.276 -1.570; H 0.464 -0.414 -2.470; H 1.787 0.551 -1.724; H 1.665 -1.195 -1.405; C -1.560 2.499 0.829; C -0.728 2.171 -0.366; C -1.361 2.148 -1.718; H -2.526 1.972 0.827; H -1.039 2.335 1.782; H -1.789 3.584 0.778; H 0.321 2.509 -0.331; H -1.609 3.198 -1.979; H -2.310 1.591 -1.730; H -0.692 1.777 -2.506"}}], "run_times": ["ωB97X-D3(BJ) relaxations of a neutral species, with its vibrations, and its single points in four functionals and with spin–orbit coupling, and its ions at that structure, its Hartree–Fock orbitals and its dipole in small fields, in PySCF, 2 runs (19 to 23 atoms): 731 to 833 s each on 8 vCPUs (AMD EPYC).", "CCSD(T) in a quadruple-zeta basis, in PySCF, 9 runs (19 to 23 atoms): 603 to 11,651 s each on 32 vCPUs (AMD EPYC, Intel Xeon).", "search over the ions' shapes, conformers and spins, with the learned potential OrbMol-v2, 5 runs (4 to 23 atoms): 24 to 183 s each on 4 vCPUs (AMD EPYC).", "ωB97X-D3(BJ) relaxations of a cation, with its vibrations, and its single points in four functionals and with spin–orbit coupling, in PySCF, 2 runs (19 to 23 atoms): 680 to 1,223 s each on 8 vCPUs (AMD EPYC, Intel Xeon).", "ωB97X-D3(BJ) relaxations of an anion, in PySCF (23 atoms): 470 s on 8 vCPUs (AMD EPYC).", "search over shapes, conformers and spins, with the learned potential OrbMol-v2 (19 atoms): 31 s on 4 vCPUs (AMD EPYC).", "ωB97X-D3(BJ) relaxations of an anion, with its vibrations, and its single points in four functionals and with spin–orbit coupling, in PySCF (19 atoms): 507 s on 8 vCPUs (AMD EPYC).", "ωB97X-D3(BJ) relaxations of a neutral species, with its vibrations, and its single points in four functionals and with spin–orbit coupling, and its ions at that structure, its Hartree–Fock orbitals and its dipole in small fields, in PySCF, 3 runs (4 to 13 atoms): 35 to 501 s each on 4 vCPUs (AMD EPYC).", "CCSD(T) in a quadruple-zeta basis, in PySCF, 6 runs (4 to 10 atoms): 9 to 134 s each on 4 vCPUs (AMD EPYC).", "ωB97X-D3(BJ) relaxations of a cation, with its vibrations, and its single points in four functionals and with spin–orbit coupling, in PySCF, 3 runs (4 to 13 atoms): 17 to 263 s each on 4 vCPUs (AMD EPYC).", "ωB97X-D3(BJ) relaxations of an anion, with its vibrations, and its single points in four functionals and with spin–orbit coupling, in PySCF, 3 runs (4 to 13 atoms): 29 to 331 s each on 4 vCPUs (AMD EPYC).", "CCSD(T) in a quadruple-zeta basis, in PySCF, 6 runs (13 atoms): 97 to 947 s each on 16 vCPUs (AMD EPYC)."]}